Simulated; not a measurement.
{"formula": "CuAlSnSe4", "space_group": "I-4", "property": "lattice thermal conductivity", "of": {"temperature_K": 600}, "method": {"name": "the phonons' Boltzmann equation with three-phonon, four-phonon and isotope scattering, and wave-like tunnelling between branches, on forces from r²SCAN+rVV10", "program": "The DFT code, phono3py 4.13 and FourPhonon 1.3, with our own scripts for the force constants", "known_error": "In our test of r²SCAN near 300 K on 44 crystals that are bonded in three dimensions, it lay typically 13% above single crystals' measured values and 50% above polycrystals', and one in ten was off by a factor of 2."}, "notes": ["The crystal is taken as perfectly ordered, and any mixing of its elements on one kind of site, as in a solid solution, would usually lower the conductivity, and greatly if their masses differ widely.", "The conductivity is a mean over directions, for the perfect lattice as it is at 0 K, whether or not that survives to this temperature.", "The force constants were fitted to the forces in 206 randomly displaced supercells, with Born charges found by perturbation theory with r²SCAN.", "The strongest bonds set the cubic forces' share, which says little of a loosely held atom.", "The carriers' medians are weighted by the heat that each mode carries, and that of the free path needn't be the product of the other two. These medians follow whichever modes still carry the heat, so more scattering can raise them.", "Branches are counted from the lowest at each wavevector.", "The phonons' mesh has 1,210 wavevectors, and a listed mode's share of the heat is that of all its equivalent wavevectors together. The modes nearest Γ also stand for the longer waves that the mesh misses, so their shares, and those of the lowest frequencies, depend on the mesh. The four-phonon rates are sampled at random, so the lifetime and share of a mode that is scattered mostly that way can be far off.", "Tunnelling between branches is in the conductivity, and is left out of the shares of the heat and of the medians.", "Wavevectors q are in the reciprocal axes of the conventional cell.", "The values leave out spin–orbit coupling.", "The remaining notes are on the crystal's structure and ground state.", "r²SCAN+rVV10 puts Cu's and Ag's filled d levels too high, so such a compound's gap is typically 0.6 to 1.1 eV too narrow, and can close."], "values": {"conductivity_W_per_m_K": 2.3, "conductivity_by_axis_W_per_m_K": {"a": 2.1, "b": 2.1, "c": 2.7}, "isotopically_pure_conductivity_W_per_m_K": 2.3, "conductivity_in_100_nm_grains_W_per_m_K": 1.5, "conductivity_by_axis_within_one_100_nm_grain_W_per_m_K": {"a": 1.4, "b": 1.4, "c": 1.7}, "frequency_below_which_heat_is_carried_in_100_nm_grains_cm-1": {"50%": 39, "90%": 67}, "percent_of_heat_by_the_lowest_three_branches_in_100_nm_grains": 88, "lattice_thermal_diffusivity_mm2_per_s": 1.4, "isochoric_heat_capacity_MJ_per_m3_K": 1.66, "heat_carriers": {"median_free_path_nm": 45, "median_speed_km_per_s": 2.0, "median_lifetime_ps": 21, "percent_of_heat_capacity_that_carries_half_the_heat": 0.74}, "frequency_below_which_heat_is_carried_cm-1": {"50%": 31, "90%": 57}, "percent_of_heat_by_frequency_cm-1": {"0 to 20": 23, "20 to 30": 21, "30 to 40": 21, "40 to 50": 19, "50 to 60": 7, "60 to 70": 3, "70 to 80": 2, "over 80": 4}, "percent_of_heat_by_branch": {"1": 36, "2": 32, "3": 24, "4": 1, "5": 1, "6": 2, "7 to 21": 3}, "modes_that_carry_the_most_heat": [{"branch": 3, "at": "q = (1/11, 0, 1/5)", "equivalent_wavevectors": 8, "frequency_cm-1": 31, "speed_km_per_s": 3.6, "lifetime_ps": 26, "percent_of_heat": 3.9}, {"branch": 3, "at": "q = (1/11, 0, 0)", "equivalent_wavevectors": 4, "frequency_cm-1": 18, "speed_km_per_s": 3.3, "lifetime_ps": 56, "percent_of_heat": 3.8}, {"branch": 3, "at": "q = (0, 0, 1/5)", "equivalent_wavevectors": 2, "frequency_cm-1": 21, "speed_km_per_s": 3.5, "lifetime_ps": 85, "percent_of_heat": 3.8}, {"branch": 1, "at": "q = (1/11, 0, 1/5)", "equivalent_wavevectors": 8, "frequency_cm-1": 14, "speed_km_per_s": 1.7, "lifetime_ps": 98, "percent_of_heat": 3.4}, {"branch": 2, "at": "q = (1/11, 0, 0)", "equivalent_wavevectors": 4, "frequency_cm-1": 14, "speed_km_per_s": 2.5, "lifetime_ps": 81, "percent_of_heat": 3.2}, {"branch": 1, "at": "q = (1/11, 0, 0)", "equivalent_wavevectors": 4, "frequency_cm-1": 13, "speed_km_per_s": 2.4, "lifetime_ps": 82, "percent_of_heat": 2.9}, {"branch": 2, "at": "q = (1/11, 0, 1/5)", "equivalent_wavevectors": 8, "frequency_cm-1": 21, "speed_km_per_s": 2.5, "lifetime_ps": 36, "percent_of_heat": 2.6}, {"branch": 2, "at": "q = (1/11, 1/11, 1/5)", "equivalent_wavevectors": 8, "frequency_cm-1": 19, "speed_km_per_s": 2.0, "lifetime_ps": 50, "percent_of_heat": 2.1}], "heat_capacity_weighted_anharmonic_linewidth_percent_of_frequency": 3.7, "that_linewidth_without_four_phonon_scattering_percent": 1.6, "cubic_forces_at_classical_thermal_displacements_percent_of_harmonic": 27, "four_phonon_percent_of_heat_carrying_phonons_scattering": 19, "tunnelling_percent_of_conductivity": 4}, "structure": {"cell": {"a": 5.561, "c": 11.12}, "sites": [["Cu", "2a", 0, 0, 0], ["Al", "2b", 0, 0, 0.5], ["Sn", "2c", 0, 0.5, 0.25], ["Se", "8g", 0.2257, 0.2719, 0.6244]], "relaxed_in": "r²SCAN+rVV10", "starting_structure": "a calculated one from the Materials Project"}, "ground_state": {"method": "r²SCAN+rVV10", "program": "dft", "energy_above_hull_meV_per_atom": 11, "magnetic_order": "none"}, "notes_on_the_results": {"notes": ["The conductivity would be 25% higher without four-phonon scattering, and unchanged in the relaxation-time approximation.", "Our own correction for the longest sound waves, which phono3py's mesh samples poorly, gives 14% of the conductivity.", "The grains' walls are taken to scatter every phonon. The conductivity in grains includes 0.10 W/(m K) of tunnelling, which was calculated again with the walls' scattering added to the modes' widths. The values by axis within one grain include tunnelling.", "Tunnelling isn't calculated again for the mean values without four-phonon scattering and with one isotope of each element, but is held at 0.10 W/(m K).", "By the fitted force constants, the lowest optical mode at Γ is 67 cm⁻¹, moving the atoms mostly perpendicular to c, with 49% of its kinetic energy on Se, 36% on Cu and 15% on Sn; and the lowest mode of the waves that double the cell, at q = (1/2, 1/2, 0), is 44 cm⁻¹, with 50% of its kinetic energy on Se, 33% on Sn and 14% on Cu. A mode can be low because its atoms are heavy, so these shares needn't show which atom is held most loosely.", "A separate calculation of its harmonic spectrum, by frozen waves, found no imaginary mode at its own wavevectors."]}, "run_times": {"this_property": ["Drawing of randomly displaced supercells: 2 s on 4 vCPUs (AMD EPYC).", "r²SCAN+rVV10 single point, 184 runs: from 6 s (21 atoms, 18 k-points) to 26 s (35 atoms, 24 k-points) on 16 vCPUs (AMD EPYC), summing to 37 min.", "r²SCAN+rVV10 single point, 26 runs: from 19 s (21 atoms, 9 k-points) to 32 s (28 atoms, 9 k-points) on 4 vCPUs (AMD EPYC), summing to 10 min.", "r²SCAN DFPT permittivity and Born charges with their ground state (7 atoms, 128 k-points, 432-point k-mesh for the density and further k-points of its own for the field's response): 56 s on 16 vCPUs (AMD EPYC).", "phono3py and FourPhonon, phonon Boltzmann transport with three-phonon scattering and randomly sampled four-phonon processes, after a fit of force constants to given forces (7 atoms, 1,210 three-phonon q-points): 2.9 min on 16 vCPUs (AMD EPYC).", "Together these used 12 vCPU-hours."]}}